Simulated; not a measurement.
{"formula": "Cu2WSe4", "space_group": "I-42m", "property": "effective masses", "method": {"name": "r²SCAN+rVV10 without spin–orbit coupling or phonons, as the bare bands' conductivity masses, averaged over each edge's carriers at 300 K", "program": "The DFT code and BoltzTraP2 26.3.1", "known_error": "In our tests against HSE06 with spin–orbit coupling, r²SCAN's mean masses were 8% off for the electrons of 12 semiconductors and 13% off for the holes of nine, which were mostly too light."}, "notes": ["A carrier's mass is the harmonic mean over directions.", "The distance to the next band is the least at one k-point, among the states within 0.1 eV of the edge.", "Spin–orbit coupling on its heavy atoms can change the masses markedly.", "Coordinates of k are in the reciprocal axes of the conventional cell.", "The remaining notes are on the crystal's structure and ground state.", "r²SCAN+rVV10 puts Cu's and Ag's filled d levels too high, so such a compound's gap is typically 0.6 to 1.1 eV too narrow, and can close."], "structure": {"cell": {"a": 5.517, "c": 10.797}, "sites": [["Cu", "4c", 0, 0.5, 0], ["W", "2a", 0, 0, 0], ["Se", "8i", 0.2433, 0.2433, 0.1305]], "relaxed_in": "r²SCAN+rVV10", "starting_structure": "a calculated one from the Materials Project"}, "values": {"electron_mass_mₑ": 1.7, "electron_masses_by_direction_mₑ": {"in the ab plane": 1.4, "along c": 3.2}, "electron_density_of_states_mass_mₑ": 2.3, "effective_density_of_conduction_states_at_300_K_per_cm3": 8.7e+19, "conduction_bottom_at": "zone-boundary point k = (0, 0, 1)", "distance_to_the_next_conduction_band_eV": 0.0, "hole_mass_mₑ": 1.0, "hole_masses_by_direction_mₑ": {"in the ab plane": 0.81, "along c": 2.5}, "hole_density_of_states_mass_mₑ": 2.1, "effective_density_of_valence_states_at_300_K_per_cm3": 7.8e+19, "valence_top_at": "zone-boundary point k = (0.5, 0.5, 0)", "distance_to_the_next_valence_band_eV": 0.0}, "ground_state": {"method": "r²SCAN+rVV10", "program": "dft", "energy_above_hull_meV_per_atom": 6, "magnetic_order": "none"}, "run_times": {"this_property": ["r²SCAN+rVV10 single point with band energies, 2 runs (7 atoms, 75 k-points): 10 s (bands at 17 k-points) and 15 s (bands at 46 k-points) on 4 vCPUs (AMD EPYC).", "r²SCAN+rVV10 single point with band energies, 4 runs (7 atoms, 75 k-points): from 14 s to 22 s (both of those: bands at 320 k-points) on 16 vCPUs (AMD EPYC), summing to 72 s.", "BoltzTraP2, band interpolation and Boltzmann transport (7 atoms, 6 bands, 532 irreducible k-points): 24 s on 4 vCPUs (AMD EPYC).", "Together these used 22 vCPU-minutes."]}}